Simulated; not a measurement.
{"fragment": "CH2CH(CH2)OH", "formula": "C3H6O", "face": "Ir(111)", "about": "Part of a network of reactions for the thermal atomic layer deposition of Ir on itself. The slab was cut from the crystal at rev-vdW-DF2's lattice (a = 3.859 Å), and is 11.1 Å thick, with its lowest 67% of atoms held. In rev-vdW-DF2's tests of this slab with Cl, CO and an adatom, a finer k-mesh than the energies' moved an energy of adsorption by up to 0.02 eV (1.0%), a wider cell (where the site was the same) by 0.05 eV (2.3%), and more held layers by 0.06 eV (2.9%), where the percentages are of those energies' mean size.", "method": "Plane-wave PAW DFT. rev-vdW-DF2 made the structures and vibrations, from starts that learned potentials proposed, and r²SCAN+rVV10, optB88-vdW and RPBE are single points on those structures. optB88-vdW is close kin to rev-vdW-DF2, so their agreement shows little, and RPBE has no dispersion, so it binds large fragments too weakly. A star marks what is adsorbed. Each fragment is alone in its cell on a clean face, where a film that grows is crowded and rough. Energies are electronic, with no zero-point energy unless they say so. The slab is Ir96, with its lowest 64 atoms held, in a cell of 1.03 nm² by 27.5 Å, with a dipole correction. Its k-mesh is 2×2 shifted for structures and 3×3 shifted for energies, which are extrapolated from a Gaussian smearing of 0.2 eV. Each energy had a search for lower electronic states. rev-vdW-DF2's also tested for a magnet, and the other methods have spin only where it found one. Free molecules and solids were relaxed in rev-vdW-DF2 too, in cells and meshes of their own, and each method has one cutoff for them and the slab. Atoms count as bonded within 1.22 times the sum of their covalent radii plus 0.1 Å, and hollows of different stacking aren't told apart. Wavenumbers are with the slab held still, so by the reduced mass the stretch of a bond to one of its atoms is too low, by up to about half where that atom is much the lighter.", "search": "The learned potential PET-MAD relaxed 112 starts, which were made by docking it at random sites. It then tried 64 changes to the lowest. Another learned potential relaxed 144 more starts. DFT relaxed 2 of the proposed structures.", "known_errors": ["Against 9 binding energies of H, O and small molecules on Ru, Rh and Ir, derived from measurements, the mean absolute error was 0.33 eV (29% of the mean size) in rev-vdW-DF2, 0.49 (43%) in r²SCAN+rVV10, 0.33 (29%) in optB88-vdW and 0.29 (25%) in RPBE. In rev-vdW-DF2, all of them were too strong. RPBE's error is mostly that of NH₃ and two alkanes, which it binds too weakly or not at all. In rev-vdW-DF2, 7 differences between them of over 0.2 eV (0.61 on average) were 25% off, and 100% had the right sign. So rev-vdW-DF2 missed our pass mark (0.2 eV and 25%, with differences under 50% off and 85% right in sign). Trends between faces are barely tested. No measured case had a halogen, a precursor or a large ligand, or was on Mo or a compound.", "A random 75 early fragments were searched again, about three times as hard and from another seed. In rev-vdW-DF2 that found a state over 0.1 eV lower (3% of a mean formation energy) in 6 of them, by at most 0.8 eV. The larger ones among them had had about 50 to 65 starts on PET-MAD, where later ones have 112."], "first_starts_that_became_something_else_on_PET-MAD": {"cyclo[CH(OH)CH2CH2]*": 8, "CH2C(CH2)OH* + H*": 4, "CH2CHCH2* + OH*": 4, "CH3C(CH2)OH*": 1}, "formation_energy_eV": {"reaction": "3 CH4(g) + H2O(g) → CH2CH(CH2)OH* + 4 H2(g)", "rev-vdW-DF2": 1.74, "r²SCAN+rVV10": 1.74, "optB88-vdW": 1.74, "RPBE": 3.47, "range": "1.73 eV, 80% of their mean size (0.00 eV without RPBE)", "signs": "agree"}, "in_rev-vdW-DF2": {"bonded": "C to 1 Ir (×2); O to 1 Ir", "bonds_to_the_slab_Å": {"C1–Ir(s)": [2.12], "C6–Ir(s)": [2.12], "O9–Ir(s)": [2.2]}, "own_bonds_Å": {"C1–C4": 1.51, "C4–C6": 1.51, "C4–O9": 1.49}, "bader_charge_e": -0.19, "bader_charges_e": {"C1": -0.12, "C4": 0.4, "C6": -0.11, "O9": -0.99}, "work_function_eV": {"clean": 5.75, "with_it": 4.8}, "d_band_centre_of_the_bonded_atoms_when_clean_eV": -2.13, "largest_move_of_a_slab_atom_Å": 0.1, "wavenumbers_cm-1": "118 133 140 299 358 380 447 496 598 682 704 737 791 901 978 1041 1071 1099 1169 1180 1269 1321 1382 1404 2858 2931 2947 2975 2996 3554", "poses_and_their_eV_above_it_on_the_structures_mesh": [["C to 1 Ir (×2); O to 1 Ir", 0.0], ["C to 1 Ir (×2); H to 1 Ir", 0.43]], "structure_Å": "C1 0.00 0.00 2.21; H2 -0.04 -1.03 2.61; H3 -0.89 0.53 2.59; C4 1.24 0.73 2.68; H5 1.31 0.69 3.79; C6 1.32 2.16 2.21; H7 0.46 2.71 2.61; H8 2.24 2.64 2.59; O9 2.47 0.04 2.22; H10 2.42 -0.90 2.49; Ir(s) -0.13 -0.06 0.09; Ir(s) 1.26 2.34 0.10; Ir(s) 2.65 -0.05 0.04"}, "run_times": ["a search for a fragment's poses with the learned potential PET-MAD (106 atoms): 729 s on 16 vCPUs (AMD EPYC).", "relaxations with a learned potential, and not DFT (106 atoms): 21 s on one shared H100.", "rev-vdW-DF2 relaxation of a slab, 3 runs (96 to 106 atoms): 58 to 182 s each on 16 vCPUs (AMD EPYC).", "rev-vdW-DF2 single point on a slab, with a search for lower electronic states, 3 runs (96 to 106 atoms): 30 to 714 s each on 16 vCPUs (AMD EPYC).", "r²SCAN+rVV10 single point on a slab, with a search for lower electronic states, 2 runs (96 to 106 atoms): 206 to 342 s each on 16 vCPUs (AMD EPYC).", "optB88-vdW single point on a slab, with a search for lower electronic states, 2 runs (96 to 106 atoms): 52 to 113 s each on 16 vCPUs (AMD EPYC).", "RPBE single point on a slab, with a search for lower electronic states, 2 runs (96 to 106 atoms): 39 to 99 s each on 16 vCPUs (AMD EPYC).", "rev-vdW-DF2 force constants of an adsorbate by finite differences in the DFT code, 2 runs (106 atoms): 984 to 1,040 s each on 16 vCPUs (AMD EPYC)."]}